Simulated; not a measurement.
{"step": "cyclo[C(CHCH3)CHCHCHCHCH]* → cyclo[C(CHCH2)CHCHCHCHCH]* + H*", "covered_by": "CN*, 2 in the cell, or 2.0 a nm²", "face": "Ru(0001)", "about": "Part of a network of reactions for the thermal atomic layer deposition of Ru on itself. The slab was cut from the crystal at rev-vdW-DF2's lattice (a = 2.711, c = 4.276 Å), and is 6.4 Å thick, with its lowest 50% of atoms held. In rev-vdW-DF2's tests of this slab with Cl, CO and an adatom, a finer k-mesh than the energies' moved an energy of adsorption by up to 0.01 eV (0.5%), a wider cell (where the site was the same) by 0.01 eV (0.6%), and more held layers by 0.07 eV (3.3%), where the percentages are of those energies' mean size.", "method": "Plane-wave PAW DFT in our DFT code. rev-vdW-DF2 made the structures and vibrations, from starts that learned potentials proposed, and r²SCAN+rVV10, optB88-vdW and RPBE are single points on those structures. optB88-vdW is close kin to rev-vdW-DF2, so their agreement shows little. RPBE has no dispersion, so it binds large fragments too weakly, to the slab and to each other. A star marks what is adsorbed. Energies are electronic, with no zero-point energy unless they say so. PET-MAD ran with D3 dispersion. The slab is Ru64, with its lowest 32 atoms held, in a cell of 1.02 nm² by 22.5 Å, with a dipole correction. Its k-mesh is 2×2 shifted for structures and 3×3 shifted for energies, which are extrapolated from a Gaussian smearing of 0.2 eV. Each energy had a search for lower electronic states. rev-vdW-DF2's also tested for a magnet, and the other methods have spin only where it found one. In a bond or a structure the slab's atoms are marked (s) and the layer's (l), and z is from the slab's highest atom under the layer alone. Atoms count as bonded within 1.22 times the sum of their covalent radii plus 0.1 Å, and hollows of different stacking aren't told apart. Wavenumbers are with the slab held still, so by the reduced mass the stretch of a bond to one of its atoms is too low, by up to about half where that atom is much the lighter. The layer is held still too, so the stretch of a heavy atom's bond to one of its light atoms can be several times too low. The layer's copies are spectators, and whatever the equation names is added to them. Every structure has that same count, which stay whole on the slab but are arranged anew, and its energy is taken against the layer alone, as its own search arranged it, which needn't be the lowest way. What is added can squeeze the spectators into the rest of a small cell, which can cost more than on a wide face at this coverage. Only a metal atom that is added, bare or in a complex, may bond to spectators, and not if one of its ligands is their like. Any other bond to one counts as another species, and so as another step. Whether such a layer would form, or last at a process's temperature, isn't tested here. Each reactant and product is at its lowest found, in a cell of its own with the whole layer.", "the_layer_alone_in_rev-vdW-DF2": {"copies_by_their_bonds": {"C to 3 Ru; N to 2 Ru": 2}}, "search": "The learned potential PET-MAD began 18 scans and 40 guesses with the bonds half made, tried tops in 112 further arrangements of the spectators, and refined the lowest. DFT tried 3 of its lowest paths, and a lower one may exist. Moves between sites, of the spectators too, are taken to be faster than the step.", "known_errors": ["Against 15 barriers of small molecules on Ru, Rh, Ir and NiAl, derived from measurements (three are those of functionals that match molecular beams, one of them RPBE), the mean absolute error was 0.41 eV (46% of the mean size) in rev-vdW-DF2, 0.50 (55%) in r²SCAN+rVV10, 0.35 (39%) in optB88-vdW and 0.16 (18%) in RPBE. On average rev-vdW-DF2 put the 7 from the gas 0.56 eV (77%) too low, the 5 splittings on the surface 0.29 eV (31%) too low and the 3 recombinations 0.28 eV (22%) too high. In rev-vdW-DF2, 29 differences between them of over 0.2 eV (0.87 on average) were 58% off, and 86% had the right sign. So rev-vdW-DF2 missed our pass mark (0.2 eV and 25%, with differences under 50% off and 85% right in sign). RPBE met it. Trends between faces are barely tested. No measured case had a halogen, a precursor or a large ligand, or was on Mo or a silicide.", "That check is of clean faces. Among spectators only two values were checked, water's binding among O on Ru and CO's barrier to burning among O on Rh (with 0.44 of a layer, against the measured 0.5), and the mean absolute error was 0.18 eV (20% of the mean size) in rev-vdW-DF2, 0.33 (37%) in r²SCAN+rVV10, 0.18 (21%) in optB88-vdW and 0.27 (30%) in RPBE. These are too few for a pass.", "A lower arrangement may exist. A fragment that is no step's reactant has seldom had such a start.", "Of 161 random states and tops on covered faces, a search twice as long from another seed found one lower by over 0.1 eV for 29 (18%), by 1.12 eV at most, and only a higher one for 25. It found one for 1 of the 2 that had none.", "In 14 random cases with no spin in the narrower cells, VASP's r²SCAN+rVV10 gave the saddles' heights over their two ends within 0.008 eV of this program's on average (1.0% of their mean size), and 0.04 eV at worst."], "outcome": "The top is a saddle that was converged on DFT's forces, with a negative curvature along its mode. DFT relaxations from its two sides gave the structures before and after it. Those could stop at 0.05 eV/Å, so either may be a shelf and no true minimum.", "top_above_the_reactants_eV": {"covered": {"rev-vdW-DF2": 0.7, "r²SCAN+rVV10": 0.74, "optB88-vdW": 0.79, "RPBE": 0.84, "range": "0.14 eV, 18% of their mean size (0.09 eV without RPBE)"}, "clean": {"rev-vdW-DF2": 0.65, "r²SCAN+rVV10": 0.64, "optB88-vdW": 0.8, "RPBE": 0.84}}, "top_above_the_products_eV": {"covered": {"rev-vdW-DF2": 1.03, "r²SCAN+rVV10": 1.16, "optB88-vdW": 0.97, "RPBE": 0.93, "range": "0.23 eV, 22% of their mean size (0.19 eV without RPBE)"}, "clean": {"rev-vdW-DF2": 1.01, "r²SCAN+rVV10": 1.1, "optB88-vdW": 1.0, "RPBE": 0.93}}, "reaction_energy_eV": {"covered": {"rev-vdW-DF2": -0.33, "r²SCAN+rVV10": -0.42, "optB88-vdW": -0.18, "RPBE": -0.09, "range": "0.33 eV, 129% of their mean size (0.24 eV without RPBE)", "signs": "agree"}, "clean": {"rev-vdW-DF2": -0.36, "r²SCAN+rVV10": -0.46, "optB88-vdW": -0.2, "RPBE": -0.1}}, "rise_of_the_top_from_the_clean_face_eV": {"rev-vdW-DF2": -0.14, "r²SCAN+rVV10": -0.08, "optB88-vdW": -0.23, "RPBE": -0.02, "range": "0.21 eV, 179% of their mean size (0.15 eV without RPBE)", "signs": "too near zero to tell"}, "rates": {"about": "By transition-state theory, at kT/h over the highest in free energy of the top and the two sides, with no tunnelling, diffusion or count of equivalent paths. Where two fragments meet, a constant is per site, and is to be multiplied by both coverages. The adsorbate's atoms vibrate harmonically on a rigid slab, with imaginary modes and those under 50 cm⁻¹ raised to that, which understates the entropy of what is loosely bound. They leave out the layer's own vibrations and the entropy of its arrangements.", "°C": [200, 300, 400], "forward": {"rev-vdW-DF2_zero_point_change_to_the_top_eV": -0.14, "rev-vdW-DF2_prefactor_over_the_top_at_300_°C_per_s": "5.2e+12", "log10_rate_constant_per_s": {"rev-vdW-DF2": [6.7, 7.8, 8.6], "r²SCAN+rVV10": [6.3, 7.4, 8.3], "optB88-vdW": [5.7, 7.0, 7.9], "RPBE": [5.3, 6.6, 7.6], "range": [1.4, 1.2, 1.0], "range_without_RPBE": [1.0, 0.8, 0.7]}}, "backward": {"rev-vdW-DF2_zero_point_change_to_the_top_eV": 0.02, "rev-vdW-DF2_prefactor_over_the_top_at_300_°C_per_s": "1.5e+13", "log10_rate_constant_per_s": {"rev-vdW-DF2": [1.9, 3.9, 5.3], "r²SCAN+rVV10": [0.5, 2.8, 4.3], "optB88-vdW": [2.5, 4.5, 5.8], "RPBE": [3.0, 4.9, 6.1], "range": [2.5, 2.1, 1.8], "range_without_RPBE": [2.0, 1.7, 1.5]}}}, "in_rev-vdW-DF2": {"apart": {"cyclo[C(CHCH3)CHCHCHCHCH]*": "C to 1 Ru (×5)", "cyclo[C(CHCH2)CHCHCHCHCH]*": "C to 2 Ru; C to 1 Ru (×4)", "H*": "H to 3 Ru"}, "along_the_path": {"before": {"eV_against_the_top_on_the_structures_mesh": -0.69, "parting_C1–H3_Å": 1.11, "bonded": "C to 1 Ru (×5)"}, "top": {"eV_against_the_top_on_the_structures_mesh": 0.0, "parting_C1–H3_Å": 1.55, "bonded": "C to 1 Ru (×8); H to 1 Ru"}, "after": {"eV_against_the_top_on_the_structures_mesh": -0.97, "parting_C1–H3_Å": 3.07, "bonded": "C to 2 Ru; H to 3 Ru; C to 1 Ru (×4)"}}, "at_the_top": {"bonds_to_the_slab_Å": {"C1–Ru(s)": [2.35], "H3–Ru(s)": [1.65], "C5–Ru(s)": [2.18], "C7–Ru(s)": [2.54], "C8–Ru(s)": [2.16], "C10–Ru(s)": [2.46], "C12–Ru(s)": [2.2], "C14–Ru(s)": [2.42], "C16–Ru(s)": [2.19]}, "own_bonds_Å": {"C1–C5": 1.5, "C5–C7": 1.45, "C7–C8": 1.45, "C8–C10": 1.45, "C10–C12": 1.43, "C12–C14": 1.45, "C7–C16": 1.46, "C14–C16": 1.43}, "bader_charge_e": -0.41, "bader_charges_e": {"C1": -0.12, "C5": -0.11, "C7": -0.06, "C8": -0.12, "C10": -0.11, "C12": -0.1, "C14": -0.11, "C16": -0.11}, "work_function_eV": {"the_layer_alone": 5.67, "with_it": 4.5}, "wavenumbers_cm-1": "924i 99 107 127 170 253 270 281 330 387 429 486 490 523 554 564 645 708 763 777 786 809 835 873 891 925 968 985 1002 1109 1115 1117 1139 1153 1250 1310 1341 1350 1391 1404 1416 1437 1916 2916 2989 3002 3027 3048 3067 3070 3071", "to_the_nearest_spectators_Å": ["H15–N(l) 2.39", "H11–N(l) 2.47"], "structure_Å": "C1 0.00 0.00 2.26; H2 0.94 0.50 2.53; H3 0.68 -1.18 1.53; H4 -0.24 -0.76 3.02; C5 -1.10 1.00 2.07; H6 -0.92 1.98 2.55; C7 -2.48 0.54 2.06; C8 -2.77 -0.87 2.06; H9 -2.01 -1.57 2.42; C10 -4.14 -1.34 2.08; H11 -4.33 -2.38 2.37; C12 -5.23 -0.42 2.16; H13 -6.19 -0.75 2.56; C14 -4.93 1.00 2.14; H15 -5.72 1.70 2.44; C16 -3.59 1.48 2.15; H17 -3.38 2.49 2.52; Ru(s) 0.16 -0.73 0.03; Ru(s) -1.22 1.54 -0.04; Ru(s) -2.58 -0.80 -0.09; Ru(s) -5.31 -0.77 -0.01; Ru(s) -3.97 1.60 0.00; N(l) -6.62 3.85 1.90; N(l) -5.89 -4.23 1.88"}}, "run_times": ["a search for a fragment's layers with the learned potential PET-MAD (92 atoms): 2,597 s on 16 vCPUs (AMD EPYC).", "anneals by molecular dynamics, and relaxations with a learned potential, and not DFT (68 atoms): 94 s on one shared H100.", "relaxations with a learned potential, and not DFT (68 atoms): 1 s on one shared H100.", "rev-vdW-DF2 relaxation of a slab in our DFT code, 4 runs (68 atoms): 43 to 53 s each on 16 vCPUs (AMD EPYC).", "rev-vdW-DF2 single point on a slab in our DFT code, with a search for lower electronic states, 3 runs (68 to 85 atoms): 35 to 1,055 s each on 16 vCPUs (AMD EPYC, Intel Xeon).", "a search for a fragment's poses with the learned potential PET-MAD (81 atoms): 669 s on 16 vCPUs (AMD EPYC).", "a search for a step's saddles with the learned potential PET-MAD, 2 runs (81 to 85 atoms): 746 to 1,738 s each on 16 vCPUs (AMD EPYC, Intel Xeon).", "a search for a fragment's poses among spectators with the learned potential PET-MAD (85 atoms): 281 s on 16 vCPUs (AMD EPYC).", "rev-vdW-DF2 search for a saddle and its ends in our DFT code, with the learned potential PET-MAD choosing the steps (85 atoms): 1,408 s on 16 vCPUs (Intel Xeon).", "r²SCAN+rVV10 single point on a slab in our DFT code, with a search for lower electronic states, 2 runs (68 to 85 atoms): 127 to 339 s each on 16 vCPUs (AMD EPYC, Intel Xeon).", "optB88-vdW single point on a slab in our DFT code, with a search for lower electronic states, 2 runs (68 to 85 atoms): 64 to 76 s each on 16 vCPUs (AMD EPYC, Intel Xeon).", "RPBE single point on a slab in our DFT code, with a search for lower electronic states, 2 runs (68 to 85 atoms): 33 to 44 s each on 16 vCPUs (AMD EPYC).", "rev-vdW-DF2 force constants of an adsorbate by finite differences in our DFT code, 3 runs (85 atoms): 463 to 1,082 s each on 16 vCPUs (AMD EPYC, Intel Xeon)."]}